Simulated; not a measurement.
{"series": "Core levels after a step on AlN(10-10), with one NH₂ on each top Al and one H on each top N: first AlL₃ binds at N–H and loses L as HL; and in this step N₂H₄ replaces the grafted group's L with NHNH₂, releasing HL", "what_changes": "the ligand L", "about": "These values are gathered from the members' own records, and the series may have further members that aren't given here. A pair of members is compared in the methods that have both. The methods disagree on it if two put it in opposite orders, each by more than any stated margin, and it's otherwise too close to tell if one is within that margin. Signs are counted likewise. A percentage is null where the mean size is within the margin. Agreement between methods doesn't show that they're right.", "quantities": [{"quantity": "Al 2p3/2 binding energy from the clean face's vacuum level, in eV", "methods_and_checks": ["Plane-wave PAW DFT in VASP 6.6.1, as the difference of total energies with and without a core hole, corrected on a surface for the hole's periodic images. Each functional takes the same structure, which r²SCAN+rVV10 in our DFT code relaxed, mostly from a learned potential's proposal. Each element's binding energies are tied to one measured line, so the functionals' agreement on their size shows little, and it's their changes between members that test them. The runs have a frozen core, and on our test molecules r²SCAN's 2p shifts of Al, Si, P and S were on average 6 to 7% larger than all-electron PySCF's, by up to 0.6 eV, and some metals' were off by as large a share or more. A small shift whose initial- and final-state parts nearly cancel can be off by a larger one. A member with unlike atoms of an element gives the sort that its note names. Unless the quantity names an element, that atom can be of another element from one member to the next, as the one that binds comes first. Outside metals each face has its own zero, its vacuum level, so a change of binding energy between faces includes that of their potentials, and spectra wouldn't show it as it stands. Members can differ in their site and coverage, and their own records have the known errors."], "members": [{"member": "Et", "note": "2p3/2 of Al in C2H8AlN2, bonded to N and C, and to 2 N of the surface; its sort is unchecked against measurements", "r²SCAN": 77.21, "HSE06": 77.15, "PBEsol": 77.03}, {"member": "Me", "note": "2p3/2 of Al in CH6AlN2, bonded to N and C, and to 2 N of the surface; its sort is unchecked against measurements", "r²SCAN": 77.3, "HSE06": 77.24, "PBEsol": 77.12}], "agreement": {"margin": 0.1, "all methods": {"on_each_member's_sign": {"agree": 2, "disagree": 0}, "on_each_pair's_order": {"agree": 0, "disagree": 0, "too_close_to_tell": 1}}, "HSE06 against r²SCAN": {"on_each_member's_sign": {"agree": 2, "disagree": 0}, "on_each_pair's_order": {"agree": 0, "disagree": 0, "too_close_to_tell": 1}, "mean_difference": -0.06, "mean_absolute_difference_as_percent_of_the_mean_size": 0.1, "mean_absolute_difference_in_changes_between_members_as_percent_of_their_mean_size": null}, "PBEsol against r²SCAN": {"on_each_member's_sign": {"agree": 2, "disagree": 0}, "on_each_pair's_order": {"agree": 0, "disagree": 0, "too_close_to_tell": 1}, "mean_difference": -0.18, "mean_absolute_difference_as_percent_of_the_mean_size": 0.2, "mean_absolute_difference_in_changes_between_members_as_percent_of_their_mean_size": null}}}, {"quantity": "N 1s binding energy from the clean face's vacuum level, in eV", "methods_and_checks": ["Plane-wave PAW DFT in VASP 6.6.1, as the difference of total energies with and without a core hole, corrected on a surface for the hole's periodic images. Each functional takes the same structure, which r²SCAN+rVV10 in our DFT code relaxed, mostly from a learned potential's proposal. Each element's binding energies are tied to one measured line, so the functionals' agreement on their size shows little, and it's their changes between members that test them. The runs have a frozen core, and on our test molecules r²SCAN's 2p shifts of Al, Si, P and S were on average 6 to 7% larger than all-electron PySCF's, by up to 0.6 eV, and some metals' were off by as large a share or more. A small shift whose initial- and final-state parts nearly cancel can be off by a larger one. A member with unlike atoms of an element gives the sort that its note names. Unless the quantity names an element, that atom can be of another element from one member to the next, as the one that binds comes first. Outside metals each face has its own zero, its vacuum level, so a change of binding energy between faces includes that of their potentials, and spectra wouldn't show it as it stands. Members can differ in their site and coverage, and their own records have the known errors."], "members": [{"member": "Et", "note": "1s of N in C2H8AlN2, bonded to H, N and Al; its sort is unchecked against measurements", "r²SCAN": 402.24, "HSE06": 402.26, "PBEsol": 402.31}, {"member": "Me", "note": "1s of N in CH6AlN2, bonded to H, N and Al; its sort is unchecked against measurements", "r²SCAN": 402.32, "HSE06": 402.35, "PBEsol": 402.39}], "agreement": {"margin": 0.1, "all methods": {"on_each_member's_sign": {"agree": 2, "disagree": 0}, "on_each_pair's_order": {"agree": 0, "disagree": 0, "too_close_to_tell": 1}}, "HSE06 against r²SCAN": {"on_each_member's_sign": {"agree": 2, "disagree": 0}, "on_each_pair's_order": {"agree": 0, "disagree": 0, "too_close_to_tell": 1}, "mean_difference": 0.025, "mean_absolute_difference_as_percent_of_the_mean_size": 0.0, "mean_absolute_difference_in_changes_between_members_as_percent_of_their_mean_size": null}, "PBEsol against r²SCAN": {"on_each_member's_sign": {"agree": 2, "disagree": 0}, "on_each_pair's_order": {"agree": 0, "disagree": 0, "too_close_to_tell": 1}, "mean_difference": 0.07, "mean_absolute_difference_as_percent_of_the_mean_size": 0.0, "mean_absolute_difference_in_changes_between_members_as_percent_of_their_mean_size": null}}}, {"quantity": "C 1s binding energy from the clean face's vacuum level, in eV", "methods_and_checks": ["Plane-wave PAW DFT in VASP 6.6.1, as the difference of total energies with and without a core hole, corrected on a surface for the hole's periodic images. Each functional takes the same structure, which r²SCAN+rVV10 in our DFT code relaxed, mostly from a learned potential's proposal. Each element's binding energies are tied to one measured line, so the functionals' agreement on their size shows little, and it's their changes between members that test them. The runs have a frozen core, and on our test molecules r²SCAN's 2p shifts of Al, Si, P and S were on average 6 to 7% larger than all-electron PySCF's, by up to 0.6 eV, and some metals' were off by as large a share or more. A small shift whose initial- and final-state parts nearly cancel can be off by a larger one. A member with unlike atoms of an element gives the sort that its note names. Unless the quantity names an element, that atom can be of another element from one member to the next, as the one that binds comes first. Outside metals each face has its own zero, its vacuum level, so a change of binding energy between faces includes that of their potentials, and spectra wouldn't show it as it stands. Members can differ in their site and coverage, and their own records have the known errors."], "members": [{"member": "Et", "note": "1s of C in C2H8AlN2, bonded to 2 H, C and Al; its sort is unchecked against measurements", "r²SCAN": 287.82, "HSE06": 287.87, "PBEsol": 287.89}, {"member": "Me", "note": "1s of C in CH6AlN2, bonded to 3 H and Al; its sort is unchecked against measurements", "r²SCAN": 287.83, "HSE06": 287.87, "PBEsol": 287.87}], "agreement": {"margin": 0.1, "all methods": {"on_each_member's_sign": {"agree": 2, "disagree": 0}, "on_each_pair's_order": {"agree": 0, "disagree": 0, "too_close_to_tell": 1}}, "HSE06 against r²SCAN": {"on_each_member's_sign": {"agree": 2, "disagree": 0}, "on_each_pair's_order": {"agree": 0, "disagree": 0, "too_close_to_tell": 1}, "mean_difference": 0.045, "mean_absolute_difference_as_percent_of_the_mean_size": 0.0, "mean_absolute_difference_in_changes_between_members_as_percent_of_their_mean_size": null}, "PBEsol against r²SCAN": {"on_each_member's_sign": {"agree": 2, "disagree": 0}, "on_each_pair's_order": {"agree": 0, "disagree": 0, "too_close_to_tell": 1}, "mean_difference": 0.055, "mean_absolute_difference_as_percent_of_the_mean_size": 0.0, "mean_absolute_difference_in_changes_between_members_as_percent_of_their_mean_size": null}}}, {"quantity": "shift from the substrate's own line, of a surface atom that the species has changed, in eV", "methods_and_checks": ["Plane-wave PAW DFT in VASP 6.6.1, as the difference of total energies with and without a core hole, corrected on a surface for the hole's periodic images. Each functional takes the same structure, which r²SCAN+rVV10 in our DFT code relaxed, mostly from a learned potential's proposal. Each element's binding energies are tied to one measured line, so the functionals' agreement on their size shows little, and it's their changes between members that test them. The runs have a frozen core, and on our test molecules r²SCAN's 2p shifts of Al, Si, P and S were on average 6 to 7% larger than all-electron PySCF's, by up to 0.6 eV, and some metals' were off by as large a share or more. A small shift whose initial- and final-state parts nearly cancel can be off by a larger one. A member with unlike atoms of an element gives the sort that its note names. Unless the quantity names an element, that atom can be of another element from one member to the next, as the one that binds comes first. Outside metals each face has its own zero, its vacuum level, so a change of binding energy between faces includes that of their potentials, and spectra wouldn't show it as it stands. Members can differ in their site and coverage, and their own records have the known errors."], "members": [{"member": "Et", "note": "1s of surface N bonded to 3 Al, and to Al of the species; its sort is unchecked against measurements", "r²SCAN": 0.05, "HSE06": 0.04, "PBEsol": 0.05}, {"member": "Me", "note": "1s of surface N bonded to 3 Al, and to Al of the species; its sort is unchecked against measurements", "r²SCAN": 0.06, "HSE06": 0.07, "PBEsol": 0.06}], "agreement": {"margin": 0.1, "all methods": {"on_each_member's_sign": {"agree": 0, "disagree": 0, "too_close_to_tell": 2}, "on_each_pair's_order": {"agree": 0, "disagree": 0, "too_close_to_tell": 1}}, "HSE06 against r²SCAN": {"on_each_member's_sign": {"agree": 0, "disagree": 0, "too_close_to_tell": 2}, "on_each_pair's_order": {"agree": 0, "disagree": 0, "too_close_to_tell": 1}, "mean_difference": 0.0, "mean_absolute_difference_as_percent_of_the_mean_size": null, "mean_absolute_difference_in_changes_between_members_as_percent_of_their_mean_size": null}, "PBEsol against r²SCAN": {"on_each_member's_sign": {"agree": 0, "disagree": 0, "too_close_to_tell": 2}, "on_each_pair's_order": {"agree": 0, "disagree": 0, "too_close_to_tell": 1}, "mean_difference": 0.0, "mean_absolute_difference_as_percent_of_the_mean_size": null, "mean_absolute_difference_in_changes_between_members_as_percent_of_their_mean_size": null}}}]}